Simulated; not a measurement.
{"formula": "Cu3NbSe3S", "space_group": "R3m", "property": "spin–orbit splittings at the band edges", "method": {"name": "r²SCAN with spin–orbit coupling", "program": "dft", "known_error": "In our tests on 11 semiconductors with no atom heavier than tellurium, r²SCAN's split-off energies were typically 5% under the measured ones (in Carrier and Wei, arXiv:cond-mat/0403409), while its gaps are usually too narrow, and its spin splittings have had only one test against measurement (Sakano et al., arXiv:1205.3005)."}, "notes": ["The bands, and so the gap, were made self-consistent with spin–orbit coupling, with no atom moved.", "Coordinates of k are in the reciprocal axes of the conventional cell.", "The remaining notes are on the crystal's structure and ground state.", "r²SCAN puts Cu's and Ag's filled d levels too high, so such a compound's gap is typically 0.6 to 1.1 eV too narrow, and can close."], "structure": {"cell": {"a": 7.883, "c": 9.884}, "sites": [["Cu", "9b", 0.1635, 0.8365, 0], ["Nb", "3a", 0, 0, 0.1702], ["Se", "9b", 0.1693, 0.8307, 0.2502], ["S", "3a", 0, 0, 0.9359]], "relaxed_in": "r²SCAN", "starting_structure": "a calculated one from the Open Quantum Materials Database"}, "values": {"r²SCAN_gap_without_the_coupling_eV": 1.57, "r²SCAN_gap_with_the_coupling_eV": 1.55, "valence_top_at": "zone-boundary point k = (0, 0, 1.5)", "conduction_bottom_at": "zone-boundary point k = (0.5, 0, 0.5)", "valence_spin_splitting_meV": 0, "valence_spin_splitting_coefficient_α_eV_Å": 0.09, "conduction_spin_splitting_meV": 0, "conduction_spin_splitting_coefficient_α_eV_Å": 0.07}, "ground_state": {"method": "r²SCAN", "program": "dft", "energy_above_hull_meV_per_atom": 0, "magnetic_order": "none"}, "notes_on_the_results": {"notes": ["Without the coupling, the valence edge at the zone-boundary point k = (0, 0, 1.5) has three levels within 45 meV. With it, the second pair of levels there lies 63 meV lower than the first, and the third 67 meV lower. The closest fit to one threefold level has a split-off energy of 46 meV, with the reverse of the coupling's sign in p orbitals. That doesn't count as a value, since the fit misses one of the levels by 8.8 meV.", "Without the coupling, the conduction edge isn't a threefold level that lies clear of the other bands, so it gets no split-off energy.", "Spins at the valence edge: the band's two branches lie within 1 meV of each other. Near the zone-boundary point k = (0, 0, 1.5) they part by 2αk, with a linear coefficient α of 0.09 eV Å across [0 0 1] and next to nothing along it. The spins circle round the point at right angles to k, in Rashba's pattern. Their component along any one axis makes up at most 50% of their squared length, with each direction of k weighted by its splitting squared. Rashba's pattern makes up 100% of the spins' squared length, with the same weights.", "Spins at the conduction edge: the band's two branches lie within 1 meV of each other. Near the zone-boundary point k = (0.5, 0, 0.5) they part by 2αk, with a linear coefficient α of 0.07 eV Å along [0 1 0], under 0.05 roughly along [2 1 −1], and next to nothing at right angles to both. The spins turn the opposite way to k as k goes round the point, in Dresselhaus's pattern. Their component along any one axis makes up at most 67% of their squared length, with each direction of k weighted by its splitting squared. The points that are equivalent to it, or nearly, have other axes, and over them all the share is 51%. Rashba's pattern makes up 5% of the spins' squared length, with the same weights."]}, "run_times": {"this_property": ["r²SCAN+SOC single point with band energies (8 atoms, 54 k-points, with a search for the band edges over many further k-points): 21 s on 16 vCPUs (AMD EPYC)."]}}